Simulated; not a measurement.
{"formula": "Pd2B", "space_group": "Pnnm", "property": "lattice thermal conductivity", "of": {"temperature_K": 300}, "method": {"name": "the phonons' Boltzmann equation with three-phonon, four-phonon and isotope scattering but none by electrons, and wave-like tunnelling between branches, on forces from r²SCAN", "program": "The DFT code, phono3py 4.13 and FourPhonon 1.3, with our own scripts for the force constants", "known_error": "In our test on six metals, against the lattice's part in published calculations that have the electrons' scattering, three came within 15% and three were about 2 to 4 times too high, and four carbides and nitrides that we checked for their high values were 4 to 9 times too high."}, "notes": ["The conductivity is a mean over directions, for the perfect lattice as it is at 0 K, whether or not that survives to this temperature.", "The force constants were fitted to the forces in 156 randomly displaced supercells, without the long-range forces of Born charges, which need a gap.", "In r²SCAN the crystal has no gap, or one of under 0.1 eV. Heat that electrons carry, which is most of a good metal's, is left out, and so is their scattering of phonons. In our test, InAs, InSb and black phosphorus, whose calculated gaps are under 0.1 eV, came within 13% of their measured conductivities. Cu, TiC and θ-TaN came within 15% of the lattice's part in published calculations that have that scattering, but W was 4 times as high. Al was about 2 to 3.5 times as high as published even without it.", "The strongest bonds set the cubic forces' share, which says little of a loosely held atom.", "The carriers' medians are weighted by the heat that each mode carries, and that of the free path needn't be the product of the other two. These medians follow whichever modes still carry the heat, so more scattering can raise them.", "Branches are counted from the lowest at each wavevector.", "The phonons' mesh has 2,057 wavevectors, and a listed mode's share of the heat is that of all its equivalent wavevectors together. The modes nearest Γ also stand for the longer waves that the mesh misses, so their shares, and those of the lowest frequencies, depend on the mesh.", "Tunnelling between branches is in the conductivity, and is left out of the shares of the heat and of the medians. Tunnelling isn't calculated again for any figure in grains, with one isotope or without four-phonon scattering.", "The grains' walls are taken to scatter every phonon.", "The heat capacity and the diffusivity too are the vibrations' alone.", "The supercells' electrons are smeared by 0.2 eV, which weakens any anomaly that comes from the Fermi surface.", "Wavevectors q are in the reciprocal axes of the conventional cell."], "structure": {"cell": {"a": 4.685, "b": 5.16, "c": 3.148}, "sites": [["Pd", "4g", 0.2544, 0.344, 0], ["B", "2a", 0, 0, 0]], "relaxed_in": "r²SCAN", "starting_structure": "a measured one from the Crystallography Open Database"}, "values": {"conductivity_W_per_m_K": 4.5, "conductivity_by_axis_W_per_m_K": {"a": 4.1, "b": 4.3, "c": 5.1}, "isotopically_pure_conductivity_W_per_m_K": 4.6, "conductivity_in_100_nm_grains_W_per_m_K": 3.6, "lattice_thermal_diffusivity_mm2_per_s": 1.6, "isochoric_heat_capacity_MJ_per_m3_K": 2.76, "heat_carriers": {"median_free_path_nm": 9.7, "median_speed_km_per_s": 2.1, "median_lifetime_ps": 4.8, "percent_of_heat_capacity_that_carries_half_the_heat": 3.1}, "frequency_below_which_heat_is_carried_cm-1": {"50%": 71, "90%": 151}, "percent_of_heat_by_frequency_cm-1": {"0 to 25": 10, "25 to 50": 24, "50 to 75": 20, "75 to 100": 15, "100 to 125": 15, "125 to 150": 7, "150 to 175": 3, "175 to 200": 2, "200 to 225": 2, "over 225": 3}, "percent_of_heat_by_branch": {"1": 20, "2": 18, "3": 24, "4": 10, "5": 7, "6": 5, "7 to 18": 16}, "modes_that_carry_the_most_heat": [{"branch": 3, "at": "q = (0, 0, 1/17)", "equivalent_wavevectors": 2, "frequency_cm-1": 32, "speed_km_per_s": 5.0, "lifetime_ps": 66, "percent_of_heat": 3.7}, {"branch": 3, "at": "q = (1/11, 1/11, 1/17)", "equivalent_wavevectors": 8, "frequency_cm-1": 55, "speed_km_per_s": 4.7, "lifetime_ps": 11, "percent_of_heat": 1.7}, {"branch": 3, "at": "q = (1/11, 0, 1/17)", "equivalent_wavevectors": 4, "frequency_cm-1": 44, "speed_km_per_s": 4.8, "lifetime_ps": 18, "percent_of_heat": 1.6}, {"branch": 3, "at": "q = (0, 1/11, 1/17)", "equivalent_wavevectors": 4, "frequency_cm-1": 42, "speed_km_per_s": 4.8, "lifetime_ps": 16, "percent_of_heat": 1.4}, {"branch": 1, "at": "q = (0, 0, 1/17)", "equivalent_wavevectors": 2, "frequency_cm-1": 15, "speed_km_per_s": 2.4, "lifetime_ps": 100, "percent_of_heat": 1.4}, {"branch": 3, "at": "q = (1/11, 1/11, 0)", "equivalent_wavevectors": 4, "frequency_cm-1": 47, "speed_km_per_s": 4.9, "lifetime_ps": 13, "percent_of_heat": 1.2}, {"branch": 3, "at": "q = (1/11, 0, 0)", "equivalent_wavevectors": 2, "frequency_cm-1": 31, "speed_km_per_s": 4.7, "lifetime_ps": 22, "percent_of_heat": 1.2}, {"branch": 3, "at": "q = (0, 1/11, 0)", "equivalent_wavevectors": 2, "frequency_cm-1": 28, "speed_km_per_s": 4.6, "lifetime_ps": 24, "percent_of_heat": 1.1}], "heat_capacity_weighted_anharmonic_linewidth_percent_of_frequency": 2.9, "cubic_forces_at_classical_thermal_displacements_percent_of_harmonic": 20, "four_phonon_percent_of_heat_carrying_phonons_scattering": 11, "tunnelling_percent_of_conductivity": 4}, "ground_state": {"method": "r²SCAN", "program": "dft", "energy_above_hull_meV_per_atom": 0, "magnetic_order": "none"}, "notes_on_the_results": {"notes": ["The conductivity would be 13% higher without four-phonon scattering, and unchanged in the relaxation-time approximation.", "Our own correction for the longest sound waves, which phono3py's mesh samples poorly, gives 9% of the conductivity.", "A separate calculation of its harmonic spectrum, by frozen waves, found no imaginary mode at its own wavevectors."]}, "run_times": {"this_property": ["Drawing of randomly displaced supercells: 1 s on 4 vCPUs (AMD EPYC).", "r²SCAN single point, 156 runs: from 7 s (18 atoms, 80 k-points) to 82 s (30 atoms, 64 k-points) on 16 vCPUs, summing to 49 min.", "r²SCAN single point, 4 runs (18 atoms, 72 k-points): 18 to 23 s each on 4 vCPUs (AMD EPYC), summing to 84 s.", "phono3py and FourPhonon, phonon Boltzmann transport with three-phonon scattering and randomly sampled four-phonon processes, after a fit of force constants to given forces (6 atoms, 2,057 three-phonon q-points): 4.6 min on 16 vCPUs (AMD EPYC).", "Together these used 15 vCPU-hours."]}}